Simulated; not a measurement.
{"formula": "Au5As", "space_group": "Amm2", "property": "plasma frequency and Fermi velocity", "method": {"name": "r²SCAN", "program": "Our DFT code and BoltzTraP2 26.3.1", "known_error": "In our tests on 28 metals, its plasma frequencies missed the measured ones by 13% in the median and were mostly too high, most of all in the magnets Fe and FeSn, at 1.7 and 2.6 times the measured."}, "notes": ["BoltzTraP2 interpolated the bands from 864 irreducible k-points. The sums over the Fermi surface are at 300 K, without spin–orbit coupling. The plasma frequency is Drude's, unscreened. All electrons are taken to have one mean free path λ, which isn't calculated. Correlations that make electrons heavier are left out."], "structure": {"cell": {"a": 4.877, "b": 2.869, "c": 15.298}, "sites": [["Au", "2a", 0, 0, 0], ["Au", "2a", 0, 0, 0.3345], ["Au", "2a", 0, 0, 0.6675], ["Au", "2b", 0.5, 0, 0.1068], ["Au", "2b", 0.5, 0, 0.4412], ["As", "2b", 0.5, 0, 0.7678]], "relaxed_in": "r²SCAN", "starting_structure": "a calculated one from the Alexandria database"}, "values": {"plasma_frequency_eV": 5.65, "rms_fermi_velocity_1e5_m_per_s": 9.39, "resistivity_times_mean_free_path_1e-16_ohm_m2": 15.1, "lowest_plasma_frequency_eV": 5.31, "highest_plasma_frequency_eV": 6.13, "resistivity_times_mean_free_path_along_best_axis_1e-16_ohm_m2": 12.2, "resistivity_times_mean_free_path_along_worst_axis_1e-16_ohm_m2": 17.9}, "ground_state": {"method": "r²SCAN", "program": "our DFT code", "energy_above_hull_meV_per_atom": 147, "magnetic_order": "none"}, "repeats": [{"of": "a sum over the Fermi surface", "report": ["Fermi surface at 300 K, on the structure that our DFT code relaxed, by BoltzTraP2 on VASP's bands in r²SCAN without spin–orbit coupling.", "The plasma frequency is 6.14 eV along b, 5.50 along c and 5.32 along a, with a root mean square of 5.67. The root-mean-square velocity is 9.43 × 10⁵ m/s. On its own k-mesh and at 300 K, this sum has 0.25 states per eV and atom at the Fermi level.", "With one mean free path for all electrons, the resistivity times that path is 12.2 × 10⁻¹⁶ Ω m² along b, 16.3 along c and 18.0 along a, with a harmonic mean of 15.1.", "Each run chooses its own uniform k-mesh, which here has 5,390 points, so part of any difference from another run may be the mesh's."], "run_times": {"this_calculation": ["BoltzTraP2, band interpolation and Boltzmann transport, 3 runs (6 atoms): from 7 s (4 bands, 156 irreducible k-points) to 11 s (4 bands, 864 irreducible k-points) on 4 vCPUs (AMD EPYC), summing to 26 s."]}}], "notes_on_the_results": {"notes": ["The plasma frequency is 6.13 eV along b, 5.49 along c and 5.31 along a, with a root mean square of 5.65. On their own k-mesh, these sums have 0.25 states per eV and atom at the Fermi level.", "The resistivity times λ is 12.2 × 10⁻¹⁶ Ω m² along b, 16.3 along c and 17.9 along a, with a harmonic mean of 15.1."]}, "run_times": {"this_property": ["Our DFT code, r²SCAN single point with band energies (6 atoms, 450 k-points, bands at 156 k-points): 50 s on 4 vCPUs (Intel Xeon).", "Our DFT code, r²SCAN single point with band energies, 4 runs (6 atoms, 450 k-points): from 8 s to 31 s (both of those: bands at 320 k-points) on 16 vCPUs, summing to 94 s.", "BoltzTraP2, band interpolation and Boltzmann transport, 3 runs (6 atoms): from 6 s (4 bands, 156 irreducible k-points) to 9 s (5 bands, 351 irreducible k-points) on 4 vCPUs (AMD EPYC), summing to 23 s.", "Together these used 30 vCPU-minutes."]}}